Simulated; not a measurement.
{"formula": "Cs2Cu2ZrTe4", "space_group": "C222", "property": "effective masses", "method": {"name": "r²SCAN+rVV10 without spin–orbit coupling or phonons, as the bare bands' conductivity masses, averaged over each edge's carriers at 300 K", "program": "The DFT code and BoltzTraP2 26.3.1", "known_error": "In our tests against HSE06 with spin–orbit coupling, r²SCAN's mean masses were 8% off for the electrons of 12 semiconductors and 13% off for the holes of nine, which were mostly too light."}, "notes": ["A carrier's mass is the harmonic mean over directions.", "The distance to the next band is the least at one k-point, among the states within 0.1 eV of the edge.", "Spin–orbit coupling on its heavy atoms can change the masses markedly.", "Coordinates of k are in the reciprocal axes of the conventional cell.", "The remaining notes are on the crystal's structure and ground state.", "r²SCAN+rVV10 puts Cu's and Ag's filled d levels too high, so such a compound's gap is typically 0.6 to 1.1 eV too narrow, and can close."], "structure": {"cell": {"a": 6.232, "b": 15.326, "c": 6.235}, "sites": [["Cs", "4k", 0.25, 0.25, 0.2493], ["Cu", "2a", 0, 0, 0], ["Cu", "2c", 0.5, 0, 0.5], ["Zr", "2b", 0, 0.5, 0], ["Te", "8l", 0.2406, 0.0973, 0.7407]], "relaxed_in": "r²SCAN+rVV10", "starting_structure": "a calculated one, made by putting other elements into a structure from the Materials Project or the Crystallography Open Database and relaxing it with the learned potential PET-OMat"}, "values": {"electron_mass_mₑ": 0.62, "electron_masses_by_direction_mₑ": {"along a": 0.42, "along c": 0.55, "along b": 1.6}, "electron_density_of_states_mass_mₑ": 0.68, "effective_density_of_conduction_states_at_300_K_per_cm3": 1.4e+19, "conduction_bottom_at": "zone-boundary point k = (0, 1, 0)", "distance_to_the_next_conduction_band_eV": 0.41, "hole_mass_mₑ": 1.1, "hole_masses_by_direction_mₑ": {"along b": 0.6, "along c": 1.7, "along a": 1.8}, "hole_density_of_states_mass_mₑ": 1.1, "effective_density_of_valence_states_at_300_K_per_cm3": 2.9e+19, "valence_top_at": "zone-boundary point k = (0, 0, 0.5)", "distance_to_the_next_valence_band_eV": 0.33}, "ground_state": {"method": "r²SCAN+rVV10", "program": "dft", "energy_above_hull_meV_per_atom": 0, "magnetic_order": "none"}, "run_times": {"this_property": ["r²SCAN+rVV10 single point with band energies, 2 runs (9 atoms, 36 k-points): 28 s (bands at 41 k-points) and 32 s (bands at 42 k-points) on 4 vCPUs (Intel Xeon).", "r²SCAN+rVV10 single point with band energies, 4 runs (9 atoms, 36 k-points): from 21 s (bands at 253 k-points) to 48 s (bands at 320 k-points) on 16 vCPUs, summing to 2.2 min.", "BoltzTraP2, band interpolation and Boltzmann transport (9 atoms, 5 bands, 543 irreducible k-points): 15 s on 4 vCPUs (AMD EPYC).", "Together these used 40 vCPU-minutes."]}}